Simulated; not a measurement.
{"formula": "C5H9Br4FeN2", "space_group": "P2_1", "property": "magnetic ground state among collinear orders", "method": {"name": "r²SCAN+rVV10", "program": "dft", "known_error": "On insulators without a U in our tests, it told rightly whether a magnet has a net moment or is an antiferromagnet in 124 of 135, missed measured ordered moments by 0.4 μB on average, and gave an order to 9 of 22 that really have none. Its competing phases and elements may have used any of our builds. Put on one zero, their energies agreed within 0.13 meV per atom in nine of ten, but about one magnetic run in fifty ended in another state."}, "notes": ["The moments are spins alone, and a site's is that within a sphere whose radius is about 0.4 of its atom's shortest bond.", "A label such as Br1 counts that element's sites, in the structure's order.", "Without a U, the gap in r²SCAN+rVV10 of a compound with moments on an open d shell can be several times too narrow."], "caution": "Some of these results are doubtful; see the notes after them.", "values": {"magnetic_order": "antiferromagnetic", "kind_of_order_is_decided_in_this_method": true, "net_moment_μB_per_formula_unit": 0.0, "site_moments_μB": {"Fe": [3.77, -3.77], "Br1": [0.15, -0.15], "Br2": [0.16, -0.16], "Br3": [0.14, -0.14], "Br4": [0.14, -0.14]}, "list_of_orders": [{"order": "the ground state's order (spins opposed in none of the Fe–Fe pairs at 6.47 Å, all at 6.67 Å and none at 8.30 Å)", "energy_meV_per_magnetic_atom": -7.5}, {"order": "spins opposed in all of the Fe–Fe pairs at 6.47 Å, all at 6.67 Å and none at 8.30 Å", "energy_meV_per_magnetic_atom": -7.0}, {"order": "spins opposed in none of the Fe–Fe pairs at 6.47 Å, none at 6.67 Å and all at 8.30 Å", "energy_meV_per_magnetic_atom": -7.0}, {"order": "spins opposed in all of the Fe–Fe pairs at 6.47 Å, none at 6.67 Å and all at 8.30 Å", "energy_meV_per_magnetic_atom": -6.4}, {"order": "parallel spins", "energy_meV_per_magnetic_atom": 0}]}, "structure": {"cell": {"a": 6.684, "b": 14.039, "c": 6.483, "beta": 90.06}, "sites": [["N", "2a", 0.0877, 0, 0.46], ["N", "2a", 0.1228, 0.4002, 0.4088], ["H", "2a", 0.0998, 0.0672, 0.1742], ["H", "2a", 0.0264, 0.8753, 0.8787], ["H", "2a", 0.1754, 0.1381, 0.3875], ["H", "2a", 0.2758, 0.2954, 0.248], ["H", "2a", 0.1743, 0.459, 0.7108], ["H", "2a", 0.2952, 0.0057, 0.713], ["H", "2a", 0.336, 0.0464, 0.2927], ["H", "2a", 0.43, 0.386, 0.3522], ["H", "2a", 0.3243, 0.2986, 0.5189], ["Fe", "2a", 0.2385, 0.7069, 0.2294], ["C", "2a", 0.0263, 0.9129, 0.7341], ["C", "2a", 0.0832, 0.4536, 0.5739], ["C", "2a", 0.1814, 0.0673, 0.3194], ["C", "2a", 0.159, 0.9757, 0.6518], ["C", "2a", 0.3, 0.3412, 0.381], ["Br", "2a", 0.1032, 0.2188, 0.8523], ["Br", "2a", 0.2772, 0.6945, 0.586], ["Br", "2a", 0.3988, 0.8462, 0.1173], ["Br", "2a", 0.3687, 0.5681, 0.0775]], "relaxed_in": "r²SCAN+rVV10", "starting_structure": "a measured one from the Crystallography Open Database"}, "ground_state": {"method": "r²SCAN+rVV10", "program": "dft", "energy_above_hull_meV_per_atom": 167}, "notes_on_the_results": {"notes": ["By their coarse meshes of k-points, the list's energies can be several meV off.", "The crystal's relaxation moved far from the starting structure.", "Its volume ends 7% smaller than in the measured structure from which it began. The calculation leaves out thermal and zero-point expansion.", "Spins are parallel out to 6.48 Å, and opposed in all of the Fe–Fe pairs at 6.68 Å and in none at 8.26 Å. The spins form (100) layers 3.2 to 3.5 Å apart, two up and two down. With its spins parallel, the net moment is 5.00 μB per formula unit, which counts the spin outside the spheres too.", "This is the lowest state found from 13 collinear starts. The list's distances and energies, per Fe, are from rougher runs with fewer k-points, on the structure relaxed from parallel spins. With the two compared states relaxed and with the full k-points, this state lies 7.9 meV per Fe below parallel spins. The list leaves out further states, from −4.0 up."]}}